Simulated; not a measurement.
{"formula": "PbHgIn2I4", "space_group": "C2/m", "property": "effective masses", "method": {"name": "r²SCAN+rVV10 without spin–orbit coupling or phonons, as the bare bands' conductivity masses, averaged over each edge's carriers at 300 K", "program": "The DFT code and BoltzTraP2 26.3.1", "known_error": "In our tests against HSE06 with spin–orbit coupling, r²SCAN's mean masses were 8% off for the electrons of 12 semiconductors and 13% off for the holes of nine, which were mostly too light."}, "notes": ["A carrier's mass is the harmonic mean over directions.", "The distance to the next band is the least at one k-point, among the states within 0.1 eV of the edge.", "Spin–orbit coupling on its heavy atoms can change the masses markedly.", "Coordinates of k are in the reciprocal axes of the conventional cell.", "The remaining notes are on the crystal's structure and ground state.", "With spin–orbit coupling a gap in r²SCAN+rVV10 is usually too narrow, so it needn't be nearer the real one than the gap without."], "caution": "The crystal's structure or ground state is in some doubt; see the notes after the results.", "structure": {"cell": {"a": 13.565, "b": 4.694, "c": 10.065, "beta": 111.55}, "sites": [["Pb", "2a", 0, 0, 0], ["Hg", "2d", 0, 0.5, 0.5], ["In", "4i", 0.1606, 0, 0.668], ["I", "4i", 0.1652, 0, 0.3247], ["I", "4i", 0.3753, 0, 0.0877]], "relaxed_in": "r²SCAN+rVV10", "starting_structure": "a calculated one from the Alexandria database"}, "values": {"electron_mass_mₑ": 0.33, "electron_masses_by_direction_mₑ": {"along b": 0.3, "at 10° from a": 0.32, "at 10° from the normal to the ab plane": 0.37}, "electron_density_of_states_mass_mₑ": 0.54, "effective_density_of_conduction_states_at_300_K_per_cm3": 1e+19, "conduction_bottom_at": "zone-boundary point k = (0.5, 0.5, −0.5)", "distance_to_the_next_conduction_band_eV": 0.84, "hole_mass_mₑ": 0.47, "hole_masses_by_direction_mₑ": {"along b": 0.21, "at 18° from [10−1]": 0.88, "along [101]": 2.7}, "hole_density_of_states_mass_mₑ": 1.0, "effective_density_of_valence_states_at_300_K_per_cm3": 2.6e+19, "valence_top_at": "near k = (0.11, 0, 0.06)", "distance_to_the_next_valence_band_eV": 0.61}, "ground_state": {"method": "r²SCAN+rVV10", "program": "dft", "energy_above_hull_meV_per_atom": 26, "magnetic_order": "none"}, "notes_on_the_results": {"notes": ["The remaining notes are on the crystal's structure and ground state.", "Spin–orbit coupling narrows the gap in r²SCAN+rVV10 little, if at all. In our tests on such compounds of Pb, Bi or Po, that gap was typically 20 to 30% narrower than HSE06's, which may itself be too wide."]}, "run_times": {"this_property": ["r²SCAN+rVV10 single point with band energies, 6 runs (8 atoms, 30 k-points): from 8 s (bands at 320 k-points) to 23 s (bands at 262 k-points) on 16 vCPUs, summing to 1.8 min.", "r²SCAN+rVV10 single point with band energies (8 atoms, 30 k-points, bands at 1 k-point): 9 s on 4 vCPUs (Intel Xeon).", "BoltzTraP2, band interpolation and Boltzmann transport (8 atoms, 3 bands, 653 irreducible k-points): 32 s on 4 vCPUs (AMD EPYC).", "Together these used 31 vCPU-minutes."]}}